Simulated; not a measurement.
{"formula": "Y3CoBi", "space_group": "P2_1/m", "property": "Bader charges", "method": {"name": "r²SCAN+rVV10, with Bader's analysis of the density", "program": "our DFT code", "known_error": "In our tests on over 100 crystals, our DFT code's and VASP's mean charges of an element differed by 0.01 e in the median, and by about 0.3 e at most, in perchlorates, where our DFT code's match a calculation with all the electrons."}, "notes": ["Sites are numbered by element in the order of the structure's list, and are given only where an element's atoms differ by 0.05 e or more.", "A Bader charge is not an oxidation state: in a salt it's usually smaller, and in an alloy it also counts how the atoms share the space.", "Our own script averages the atoms' charges, and gives any maximum of the density on a bond between two like atoms of a non-metal or metalloid to those atoms.", "The values leave out spin–orbit coupling.", "The remaining notes are on the crystal's structure and ground state.", "r²SCAN puts the magnetic metals Cr, Fe and Co too low in energy beside many of their compounds, so one that has been made can seem unstable, most of all where that element is among its competing phases.", "r²SCAN+rVV10 can give a metal moments that are too large, or that the real one lacks, and can choose the wrong order."], "caution": "Some of these results are doubtful; see the notes after them.", "structure": {"cell": {"a": 8.201, "b": 4.227, "c": 8.342, "beta": 116.55}, "sites": [["Y", "2e", 0.0495, 0.25, 0.2182], ["Y", "2e", 0.3175, 0.25, 0.8961], ["Y", "2e", 0.6636, 0.25, 0.4214], ["Co", "2e", 0.0436, 0.25, 0.5534], ["Bi", "2e", 0.6676, 0.25, 0.8099]], "relaxed_in": "r²SCAN+rVV10", "starting_structure": "a calculated one from the Alexandria database"}, "values": {"mean_charges_e": null}, "ground_state": {"method": "r²SCAN+rVV10", "program": "our DFT code", "energy_above_hull_meV_per_atom": 37, "magnetic_order": "ferromagnetic"}, "notes_on_the_results": {"notes": ["A run for this analysis departs from the ground state's: a moment differs by 0.34 μB. So one of the two isn't converged, or they are in different states. For that reason its figures, which follow, don't count as the crystal's values.", "Bader charges, in e, as each element's mean: Y +1.25, Co −1.62 and Bi −2.12.", "Where an element's atoms differ, their charges by site are: Y1 +1.40, Y2 +1.05 and Y3 +1.30.", "The atoms' regions have mean volumes, in Å³, of: Y 20.2, Co 24.7 and Bi 44.0."]}, "run_times": {"this_property": ["Our DFT code, r²SCAN+rVV10 single point with Bader charges (10 atoms, 360 k-points, spin-polarised): 3.1 min on 16 vCPUs (AMD EPYC)."]}}